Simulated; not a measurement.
{"formula": "Y3Mg7Ir4", "space_group": "C2/m", "property": "orbital make-up of the electronic states", "method": {"name": "r²SCAN, with Löwdin's projections of the states", "program": "our DFT code", "known_error": "In our tests on 61 crystals, our DFT code and VASP agreed within 0.05 eV on a centre and 1 point on a share nine times in ten, but another choice of orbitals often changes a share by 10 to 60% of itself, and typically moves a centre by 0.1 eV, or by 0.3 for an early metal's d and 0.7 for a metal's p."}, "notes": ["Our DFT code projects the states on free atoms' orbitals, made orthogonal by Löwdin's method, and our own script averages over energy, so counts and shares are approximate.", "A shell's centre is the mean energy of the middle 80% of its filled states, over all its element's atoms, and its marks are the means around their 10% and 90% points. Its count includes its share of the bonds, so a formally empty shell has one too.", "Energies are from the Fermi level, and states are counted down to −12 eV, or −17 for Y 4d. A shell may have gaps between its marks, so its centre is a mean and needn't be a level. Weight in a distant band can pull a mark far out, and the centre too.", "Densities of states are of both spins, and are converged to about 5%, except beside narrow peaks and in dips. Those at the Fermi level are averaged over about 0.1 eV, so beside a steep edge they take in its tail.", "The d shell of Y is wide enough to take in part of the neighbours' states, so its weight in the filled states and at the Fermi level can be too high.", "These states are calculated without spin–orbit coupling, which would split Ir 5d."], "caution": "Some of these results are doubtful; see the notes after them.", "values": {"filled_shells": {"Y 4d": {"electrons_per_atom": 2.2, "centre_eV": -2.44, "lower_mark_eV": -4.2, "upper_mark_eV": -0.5}, "Ir 5d": {"electrons_per_atom": 8.6, "centre_eV": -2.33, "lower_mark_eV": -3.3, "upper_mark_eV": -1.4}}, "states_at_the_fermi_level_per_eV_per_atom": 0.42, "mean_states_per_eV_per_atom_in_ranges_from_the_fermi_level": {"−1.5 to 0 eV": 0.44, "−0.3 to 0 eV": 0.38, "0 to 0.3 eV": 0.42, "0 to 1.5 eV": 0.55}, "shares_at_the_fermi_level_percent": {"Y 4d": 31, "Ir 5d": 20, "the rest": 49}, "states_at_the_fermi_level_per_eV_per_atom_of_its_element": {"Y 4d": 0.61, "Ir 5d": 0.3}}, "structure": {"cell": {"a": 15.943, "b": 4.139, "c": 10.409, "beta": 124.26}, "sites": [["Y", "2a", 0, 0, 0], ["Y", "4i", 0.2991, 0, 0.2789], ["Mg", "2c", 0, 0, 0.5], ["Mg", "4i", 0.171, 0, 0.4303], ["Mg", "4i", 0.3204, 0, 0.9897], ["Mg", "4i", 0.4875, 0, 0.7135], ["Ir", "4i", 0.1097, 0, 0.8083], ["Ir", "4i", 0.336, 0, 0.7444]], "relaxed_in": "r²SCAN", "starting_structure": "a calculated one from the Alexandria database"}, "ground_state": {"method": "r²SCAN", "program": "our DFT code", "energy_above_hull_meV_per_atom": 75, "magnetic_order": "none"}, "notes_on_the_results": {"notes": ["Within 1.5 eV of the Fermi level the density of states, per eV and atom and averaged over about 0.1 eV, is highest (0.77) at the lower end of that range. Within 1.5 eV of the Fermi level it is lowest (0.32) at −0.55 eV.", "The rest of the states lies in shells that aren't named, such as most elements' outer s, or in no orbital, as between the atoms. At the Fermi level it is so large that the named shells are a poor description. Most metals' empty p shells aren't projected on, so their neighbours' counts and shares take in part of that weight."]}, "run_times": {"this_property": ["Our DFT code, r²SCAN single point with density of states (14 atoms, 9×9×9 k-mesh, 17×17×17 k-mesh for the density of states): 6.2 min on 16 vCPUs (Intel Xeon)."]}}